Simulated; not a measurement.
{"formula": "Li3N", "space_group": "P6/mmm", "property": "an insulator's gap by self-consistent GW, the same whatever the starting functional", "method": {"name": "QSGW, starting from the crystal as relaxed in r²SCAN", "program": "VASP 6.6.1; our DFT code", "as_run": ["QSGW, by VASP on top of our DFT code's G₀W₀, on the structure that r²SCAN relaxed in our DFT code, without spin–orbit coupling or phonons. Starting from HSE06, the levels and orbitals are iterated in both G and the screening."], "by_quantity": ["band gap, least direct gap: QSGW"], "in_general": "Quasiparticle self-consistent GW iterates the levels and orbitals until they reproduce themselves, so it doesn't depend on the starting functional. Its screening lacks the attraction between electrons and holes and is too weak, so its gaps were 0.55 eV wider than measured ones on average over 154 crystals (Großmann and colleagues, 2025). Spin–orbit coupling and phonons, which both narrow gaps, are left out. Our DFT code calculates the first step and VASP the further cycles. Our own scripts extrapolate the first step in plane waves and k-points, add the cycles' change, corrected for their coarse mesh, and interpolate onto denser bands."}, "notes": ["QSGW, by VASP on top of our DFT code's G₀W₀, on the structure that r²SCAN relaxed in our DFT code, without spin–orbit coupling or phonons. Starting from HSE06, the levels and orbitals are iterated in both G and the screening."], "values": {"band_gap_by_QSGW_in_eV": 3.46, "least_direct_gap_by_QSGW_in_eV": 3.72}, "structure": {"cell": {"a": 3.61, "c": 3.856}, "sites": [["Li", "1a", 0, 0, 0], ["Li", "2d", "1/3", "2/3", 0.5], ["N", "1b", 0, 0, 0.5]], "relaxed_in": "r²SCAN", "starting_structure": "a measured one from the Crystallography Open Database"}, "notes_on_the_results": {"notes": ["Band gap by QSGW: 3.46 eV, indirect, from A to Γ. The least direct gap is 3.72 eV, at Γ.", "Between the two edge states HSE06 gives a gap of 2.00 eV, one step of GW from it gives 2.63 and QSGW gives 3.46."], "on_the_method": {"caveats": ["The numerical error is about ±0.10 eV, its largest part from the first step's extrapolations."], "uncertainty_of_the_calculation": {"band gap": "0.1 eV"}}}, "run_times": {"this_calculation": ["Our DFT code, G₀W₀@HSE06 quasiparticle energies with their ground state, 2 runs (4 atoms, 106 bands, 100 eV screening cutoff): 50 s (6×6×6 k-mesh) and 7.3 min (448 k-points) on 4 vCPUs (AMD EPYC).", "Our DFT code, G₀W₀@r²SCAN quasiparticle energies with their ground state, 4 runs (4 atoms, 24 k-points): from 2 s (106 bands, 100 eV screening cutoff) to 6.7 min (1,459 bands, 600 eV screening cutoff) on 4 vCPUs (AMD EPYC), summing to 8.5 min.", "Our DFT code, r²SCAN single point with band energies, 2 runs (4 atoms, 294 k-points): 1 s (bands at 6 k-points) and 2 s (bands at 60 k-points) on 4 vCPUs (AMD EPYC)."]}}